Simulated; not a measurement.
{"formula": "Ca3Au2Zn9", "space_group": "Immm", "property": "Bader charges", "method": {"name": "r²SCAN, with Bader's analysis of the density", "program": "our DFT code", "known_error": "In our tests on over 100 crystals, our DFT code's and VASP's mean charges of an element differed by 0.01 e in the median, and by about 0.3 e at most, in perchlorates, where our DFT code's match a calculation with all the electrons."}, "notes": ["Sites are numbered by element in the order of the structure's list, and are given only where an element's atoms differ by 0.05 e or more.", "A Bader charge is not an oxidation state: in a salt it's usually smaller, and in an alloy it also counts how the atoms share the space.", "Our own script averages the atoms' charges, and gives any maximum of the density on a bond between two like atoms of a non-metal or metalloid to those atoms.", "Electrons between the atoms, as in an electride, count as an atom's unless the density has a maximum there.", "The values leave out spin–orbit coupling."], "structure": {"cell": {"a": 4.356, "b": 8.946, "c": 13.183}, "sites": [["Ca", "2a", 0, 0, 0], ["Ca", "4i", 0, 0, 0.3051], ["Au", "4h", 0, 0.2084, 0.5], ["Zn", "2d", 0.5, 0, 0.5], ["Zn", "8l", 0, 0.2829, 0.1295], ["Zn", "8l", 0, 0.3562, 0.3263]], "relaxed_in": "r²SCAN", "starting_structure": "a calculated one from the Alexandria database"}, "values": {"mean_charges_e": {"Ca": 1.38, "Au": -1.06, "Zn": -0.22}, "charges_of_unlike_sites_e": {"Ca1": 1.41, "Ca2": 1.36, "Zn1": 0.01, "Zn2": -0.21, "Zn3": -0.3}, "mean_basin_volumes_Å3": {"Ca": 13.8, "Au": 25.5, "Zn": 18.3}}, "ground_state": {"method": "r²SCAN", "program": "our DFT code", "energy_above_hull_meV_per_atom": 46, "magnetic_order": "none"}, "run_times": {"this_property": ["Our DFT code, r²SCAN single point with Bader charges (14 atoms, 400 k-points): 18 s on 16 vCPUs (AMD EPYC)."]}}